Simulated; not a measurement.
{"step": "Al(CH3)3Cl* + RuCl3* → Al(CH3)2Cl* + Ru(CH3)Cl3*", "face": "Ru(0001)", "about": "Part of a network of reactions for the thermal atomic layer deposition of Ru on itself. The slab was cut from the crystal at rev-vdW-DF2's lattice (a = 2.711, c = 4.276 Å), and is 6.4 Å thick, with its lowest 50% of atoms held. In rev-vdW-DF2's tests of this slab with Cl, CO and an adatom, a finer k-mesh than the energies' moved an energy of adsorption by up to 0.01 eV (0.5%), a wider cell (where the site was the same) by 0.01 eV (0.6%), and more held layers by 0.07 eV (3.3%), where the percentages are of those energies' mean size.", "method": "Plane-wave PAW DFT in our DFT code. rev-vdW-DF2 made the structures and vibrations, from starts that learned potentials proposed, and r²SCAN+rVV10, optB88-vdW and RPBE are single points on those structures. optB88-vdW is close kin to rev-vdW-DF2, so their agreement shows little, and RPBE has no dispersion, so it binds large fragments too weakly. A star marks what is adsorbed. Each fragment is alone in its cell on a clean face, where a film that grows is crowded and rough. Energies are electronic, with no zero-point energy unless they say so. The slab is Ru64, with its lowest 32 atoms held, in a cell of 1.02 nm² by 25 Å, with a dipole correction. Its k-mesh is 2×2 shifted for structures and 3×3 shifted for energies, which are extrapolated from a Gaussian smearing of 0.2 eV. Each energy had a search for lower electronic states. rev-vdW-DF2's also tested for a magnet, and the other methods have spin only where it found one. Wavenumbers are with the slab held still, so by the reduced mass the stretch of a bond to one of its atoms is too low, by up to about half where that atom is much the lighter. Reactants and products are each at their lowest found, and apart, from runs that aren't among those timed here. For a metal complex that any cycle doses, a whole silane, H2, O2, O3 and N2O, that is only among the forms in which it lands from the gas. Atoms count as bonded within 1.22 times the sum of their covalent radii plus 0.1 Å, and hollows of different stacking aren't told apart.", "search": "The learned potential PET-MAD began 36 scans and 80 guesses with the bonds half made, and refined the lowest. Another learned potential climbed from 32 copies of the lowest tops. A second search began from a low pose of Al(CH3)3Cl* that DFT had relaxed. DFT tried 2 of the lowest paths, and a lower one may exist. Moves between sites and conformers are taken to be faster than the step. One calculator jumped between all these structures, which is the likely cause of any warning on its trajectory's energy.", "known_errors": ["Against 15 barriers of small molecules on Ru, Rh, Ir and NiAl, derived from measurements (three are those of functionals that match molecular beams, one of them RPBE), the mean absolute error was 0.41 eV (46% of the mean size) in rev-vdW-DF2, 0.50 (55%) in r²SCAN+rVV10, 0.35 (39%) in optB88-vdW and 0.16 (18%) in RPBE. On average rev-vdW-DF2 put the 7 from the gas 0.56 eV (77%) too low, the 5 splittings on the surface 0.29 eV (31%) too low and the 3 recombinations 0.28 eV (22%) too high. In rev-vdW-DF2, 29 differences between them of over 0.2 eV (0.87 on average) were 58% off, and 86% had the right sign. So rev-vdW-DF2 missed our pass mark (0.2 eV and 25%, with differences under 50% off and 85% right in sign). RPBE met it. Trends between faces are barely tested. No measured case had a halogen, a precursor or a large ligand, or was on Mo or a silicide.", "In all 26 whole reactions that were checked against tabulated enthalpies (of metal halides, carbonyls and RuO₄), all four methods put the way from the gaseous precursor to the film too far uphill, by a mean 1.6 to 1.9 eV a molecule (47% to 57% of the mean size). Their spread doesn't show this error, and how it's shared among the steps is unknown.", "A random 162 steps were searched again on PET-MAD alone, about three times as hard and from another seed. In rev-vdW-DF2 its top was over 0.1 eV lower (about 14% of a typical barrier) in 24, and that much higher in 11. Only 10 of the lower ones were converged saddles that lead to the products, and those were at most 0.5 eV lower.", "As a test of the program alone, VASP made r²SCAN+rVV10 single points on the same structures for 1099 steps of smaller fragments without spin. Its barriers differed from our DFT code's by a mean 0.004 eV (0.6% of their mean size), and by at most 0.03."], "outcome": "On the lowest proposed path DFT couldn't converge this step's saddle, so the barrier is only an estimate, which may be too high or too low. The top is no stationary point: DFT relaxed it with its reacting coordinates held where PET-MAD's path was highest, and with springs on any other bond within the adsorbate that was about to part. ", "reaction_energy_eV": {"rev-vdW-DF2": 0.07, "r²SCAN+rVV10": -0.12, "optB88-vdW": 0.03, "RPBE": 0.11, "range": "0.23 eV, of values near zero (0.19 eV without RPBE)", "signs": "differ"}, "in_rev-vdW-DF2": {"apart": {"Al(CH3)3Cl*": "Al to 3 Ru; C to 2 Ru (×2); H to 1 Ru (×2); Cl to 1 Ru", "RuCl3*": "Ru to 3 Ru; Cl to 1 Ru (×2); Cl to 2 Ru", "Al(CH3)2Cl*": "Al to 3 Ru; Cl to 1 Ru", "Ru(CH3)Cl3*": "Ru to 3 Ru; C to 1 Ru; H to 1 Ru; Cl to 2 Ru (×2); Cl to 1 Ru"}, "at_the_top": {"bonds_to_the_slab_Å": {"Cl14–Ru(s)": [2.49, 2.53, 2.56], "Ru15–Ru(s)": [2.29, 2.56, 2.98, 3.12], "Cl16–Ru(s)": [2.41, 2.59], "Cl17–Ru(s)": [2.46, 2.62], "Cl18–Ru(s)": [2.46]}, "own_bonds_Å": {"Al1–C2": 1.98, "Al1–C6": 1.97, "Al1–C10": 1.99, "Al1–Cl14": 2.71, "Ru15–Cl16": 2.71, "Ru15–Cl17": 2.4, "Ru15–Cl18": 2.36}, "bader_charge_e": -1.42, "bader_charges_e": {"Al1": 2.26, "C2": -0.69, "C6": -0.71, "C10": -0.69, "Cl14": -0.54, "Ru15": 0.43, "Cl16": -0.45, "Cl17": -0.45, "Cl18": -0.47}, "work_function_eV": {"clean": 5.3, "with_it": 4.86}, "d_band_centre_of_the_bonded_atoms_when_clean_eV": -1.46, "largest_move_of_a_slab_atom_Å": 0.12, "wavenumbers_cm-1": "47i 19 34 36 55 61 76 88 93 96 100 116 127 132 139 148 161 170 176 180 183 185 229 232 243 276 298 475 507 527 561 598 632 654 695 706 1093 1161 1180 1316 1320 1364 1369 1400 1404 2697 2777 2886 2921 2928 2944 2985 3003 3006"}}, "notes_on_the_results": {"doubts": ["Al(CH3)3Cl* is 1.31 eV higher in rev-vdW-DF2 in the lowest pose found with no bond past the usual limit."]}, "run_times": ["a search for a fragment's poses with the learned potential PET-MAD (78 atoms): 712 s on 16 vCPUs (Intel Xeon).", "a search for a step's saddles with the learned potential PET-MAD, 2 runs (82 atoms): 2,993 to 5,097 s each on 16 vCPUs (AMD EPYC, Intel Xeon).", "rev-vdW-DF2 search for a saddle and its ends in our DFT code, with the learned potential PET-MAD choosing the steps, 2 runs (82 atoms): 1,085 to 3,961 s each on 16 vCPUs (AMD EPYC, Intel Xeon).", "rev-vdW-DF2 relaxation of a slab in our DFT code (64 atoms): 29 s on 16 vCPUs (AMD EPYC).", "rev-vdW-DF2 single point on a slab in our DFT code, with a search for lower electronic states, 3 runs (64 to 82 atoms): 18 to 712 s each on 16 vCPUs (AMD EPYC, Intel Xeon).", "r²SCAN+rVV10 single point on a slab in our DFT code, with a search for lower electronic states, 2 runs (64 to 82 atoms): 115 to 133 s each on 16 vCPUs (AMD EPYC).", "optB88-vdW single point on a slab in our DFT code, with a search for lower electronic states, 2 runs (64 to 82 atoms): 35 to 56 s each on 16 vCPUs (AMD EPYC).", "RPBE single point on a slab in our DFT code, with a search for lower electronic states, 2 runs (64 to 82 atoms): 31 to 107 s each on 16 vCPUs (AMD EPYC, Intel Xeon).", "searches for saddles and their ends with a learned potential, and not DFT (82 atoms): 61 s on one shared H100.", "rev-vdW-DF2 force constants of an adsorbate by finite differences in our DFT code, 3 runs (82 atoms): 1,129 to 2,404 s each on 16 vCPUs (AMD EPYC, Intel Xeon)."]}